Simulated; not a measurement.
{"formula": "Cs10Te4Se", "space_group": "I4/m", "property": "orbital make-up of the electronic states", "method": {"name": "r²SCAN+rVV10, with Löwdin's projections of the states", "program": "our DFT code", "known_error": "In our tests on 61 crystals, our DFT code and VASP agreed within 0.05 eV on a centre and 1 point on a share nine times in ten, but another choice of orbitals often changes a share by 10 to 60% of itself, and typically moves a centre by 0.1 eV, or by 0.3 for an early metal's d and 0.7 for a metal's p."}, "notes": ["Our DFT code projects the states on free atoms' orbitals, made orthogonal by Löwdin's method, and our own script averages over energy, so counts and shares are approximate.", "A shell's centre is the mean energy of the middle 80% of its filled states, over all its element's atoms, and its marks are the means around their 10% and 90% points. Its count includes its share of the bonds, so a formally empty shell has one too.", "Energies are from the valence-band top, and states are counted down to −17 eV. A shell may have gaps between its marks, so its centre is a mean and needn't be a level. Weight in a distant band can pull a mark far out, and the centre too.", "The shares of the highest filled and the lowest empty state are means over any states that are degenerate with them. Those within 0.3 eV can differ, since a flatter band nearby can outweigh that state.", "The empty d shell of Cs isn't projected on, so the other atoms' shares take in part of that weight.", "These states are calculated without spin–orbit coupling, which would split Cs 5p, Se 4p and Te 5p.", "The remaining notes are on the crystal's structure and ground state.", "The gap in r²SCAN+rVV10 is typically 20 to 30% too narrow, by our tests.", "With spin–orbit coupling a gap in r²SCAN+rVV10 is usually too narrow, so it needn't be nearer the real one than the gap without."], "caution": "Some of these results are doubtful; see the notes after them.", "structure": {"cell": {"a": 13.838, "c": 8.764}, "sites": [["Cs", "4d", 0, 0.5, 0.25], ["Cs", "16i", 0.0967, 0.1938, 0.241], ["Te", "8h", 0.2025, 0.3992, 0], ["Se", "2a", 0, 0, 0]], "relaxed_in": "r²SCAN+rVV10", "starting_structure": "a calculated one from the Alexandria database"}, "values": {"filled_shells": {"Cs 5p": {"electrons_per_atom": 6.0, "centre_eV": -8.53, "lower_mark_eV": -9.0, "upper_mark_eV": -8.2}, "Te 5s": {"electrons_per_atom": 1.9, "centre_eV": -8.8, "lower_mark_eV": -9.5, "upper_mark_eV": -8.0}, "Te 5p": {"electrons_per_atom": 5.4, "centre_eV": -0.29, "lower_mark_eV": -0.6, "upper_mark_eV": -0.1}, "Se 4p": {"electrons_per_atom": 5.4, "centre_eV": -0.29, "lower_mark_eV": -0.6, "upper_mark_eV": -0.1}}, "shares_within_0.3_eV_of_the_valence_band_top_percent": {"Te 5p": 74, "Se 4p": 18, "the rest": 8}, "shares_within_0.3_eV_of_the_conduction_band_bottom_percent": {"Te 5s": 12, "Te 5p": 3, "Se 4p": 1, "the rest": 84}, "shares_of_the_highest_filled_state_percent": {"Te 5p": 73, "Se 4p": 22, "the rest": 5}, "shares_of_the_lowest_empty_state_percent": {"Te 5s": 13, "the rest": 87}}, "ground_state": {"method": "r²SCAN+rVV10", "program": "our DFT code", "energy_above_hull_meV_per_atom": 22, "magnetic_order": "none"}, "notes_on_the_results": {"notes": ["The highest energy at which Cs 5p holds most of the states is −7.93 eV, and the next band begins 7.20 eV above that.", "The rest of the states lies in shells that aren't named, such as most elements' outer s, or in no orbital, as between the atoms. At the conduction-band bottom it is so large that the named shells are a poor description. Most metals' empty p shells aren't projected on, so their neighbours' counts and shares take in part of that weight."]}, "run_times": {"this_property": ["Our DFT code, r²SCAN+rVV10 single point with density of states (15 atoms, 4×4×4 k-mesh, 8×8×8 k-mesh for the density of states): 2.5 min on 16 vCPUs (Intel Xeon)."]}}